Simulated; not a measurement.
{"formula": "DyAgTe2", "space_group": "P-42_1m", "property": "Bader charges", "method": {"name": "r²SCAN+rVV10, with Bader's analysis of the density", "program": "our DFT code", "known_error": "In our tests on ten compounds of lanthanides with 4f in the core, our DFT code's charge on the lanthanide was 0.03 to 0.08 e higher than VASP's, and no other element's differed by more."}, "notes": ["A Bader charge is not an oxidation state: in a salt it's usually smaller, and in an alloy it also counts how the atoms share the space.", "Our own script averages the atoms' charges, and gives any maximum of the density on a bond between two like atoms of a non-metal or metalloid to those atoms.", "The values leave out spin–orbit coupling.", "The remaining notes are on the crystal's structure and ground state.", "Dy is calculated as trivalent, with its 4f electrons held in the core, so their moment and levels are left out. Its PAW file is pslibrary's, regenerated with an added f projector that was set by agreement with VASP.", "r²SCAN+rVV10 puts Cu's and Ag's filled d levels too high, so such a compound's gap is typically 0.6 to 1.1 eV too narrow, and can close.", "The ground state's values with spin–orbit coupling are our DFT code's without it, plus the changes that VASP finds in r²SCAN, since our DFT code can't add it with our PAW files that hold 4f electrons in the core."], "caution": "The crystal's structure or ground state is in some doubt; see the notes after the results.", "structure": {"cell": {"a": 7.088, "c": 4.623}, "sites": [["Ag", "2a", 0, 0, 0], ["Dy", "2c", 0, 0.5, 0.1953], ["Te", "4e", 0.203, 0.703, 0.7096]], "relaxed_in": "r²SCAN+rVV10", "starting_structure": "a calculated one from the Materials Project"}, "values": {"mean_charges_e": {"Ag": 0.12, "Dy": 1.77, "Te": -0.94}, "mean_basin_volumes_Å3": {"Ag": 23.1, "Dy": 17.4, "Te": 37.8}}, "ground_state": {"method": "r²SCAN+rVV10", "program": "our DFT code", "energy_above_hull_meV_per_atom": 0, "magnetic_order_without_4f_moments": "none"}, "notes_on_the_results": {"notes": ["The remaining notes are on the crystal's structure and ground state.", "Learned potentials relaxed some other structures of this formula and put them higher, and DFT didn't calculate them, so one may still be lower."]}, "run_times": {"this_property": ["Our DFT code, r²SCAN+rVV10 single point with Bader charges (8 atoms, 160 k-points): 26 s on 4 vCPUs (AMD EPYC)."]}}